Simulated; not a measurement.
{"formula": "Mg2RhSn2", "space_group": "C2/m", "property": "Mössbauer parameters", "of": {"nucleus": "119Sn"}, "method": {"name": "r²SCAN", "program": "dft", "known_error": "In our tests its isomer shifts missed 27 measured ones by 0.12 mm/s on average, and its splittings were typically a quarter off, and too large for tin(II)."}, "notes": ["The parameters are for atoms at rest. Velocities are for the γ ray of 23.87 keV. The splitting has the sign of eQVzz, for the excited level's tabulated quadrupole moment Q of −132 mb (Stone, IAEA, INDC(NDS)-0833, 2021). A site's number counts its element's sites in the structure's order.", "The isomer shift is against CaSnO₃ or SnO₂, from the density at the nucleus by a straight line that is fitted to the measured shifts of 27 sites. How well it ranks similar crystals hasn't been tested.", "Spin–orbit coupling is left out, which can move the gradients at and beside Sn. In our tests it moved some heavy elements' by next to nothing, and Bi's in Bi₂Se₃ by over half."], "structure": {"cell": {"a": 9.986, "b": 4.243, "c": 10.974, "beta": 112.77}, "sites": [["Mg", "4i", 0.0189, 0, 0.1849], ["Mg", "4i", 0.1814, 0, 0.6408], ["Rh", "4i", 0.2983, 0, 0.1774], ["Sn", "4i", 0.3407, 0, 0.9492], ["Sn", "4i", 0.4549, 0, 0.6094]], "relaxed_in": "r²SCAN", "starting_structure": "a calculated one from the Alexandria database"}, "values": {"sites": {"Sn1": {"isomer_shift_mm_per_s": 1.83, "quadrupole_splitting_mm_per_s": -1.13, "Vzz_1e21_V_per_m2": 12.9, "asymmetry": 0.57, "Vzz_axis": "along a"}, "Sn2": {"isomer_shift_mm_per_s": 2.07, "quadrupole_splitting_mm_per_s": 1.18, "Vzz_1e21_V_per_m2": -14.2, "asymmetry": 0.1, "Vzz_axis": "at 22° to its shortest bond (to Rh)"}}, "mean_isomer_shift_mm_per_s": 1.95}, "ground_state": {"method": "r²SCAN", "program": "dft", "energy_above_hull_meV_per_atom": 63, "magnetic_order": "none"}, "notes_on_the_results": {"notes": ["By Löwdin's projections, Sn1's valence shell holds 1.50 s and 3.06 p electrons, of which the p orbital along the axis of Vzz holds 0.90 electrons, and the two across it 1.08 each on average; Sn2's valence shell holds 1.65 s and 3.51 p electrons, of which the p orbital along the axis of Vzz holds 1.27 electrons, and the two across it 1.12 each on average. These counts move charge from anions to cations, so they compare only between sites with like neighbours, and to about 0.03 electron. In our tests an imbalance of under 0.2 electron followed the gradient poorly. In a few test crystals an s electron was worth about +3.6 mm/s of shift, and a p electron −0.4."]}, "run_times": {"this_property": ["r²SCAN single point with electric field gradients, 2 runs (10 atoms): 18 s (960 k-points) and 34 s (1,920 k-points) on 16 vCPUs (AMD EPYC).", "r²SCAN single point (10 atoms, 540 k-points): 18 s on 16 vCPUs (AMD EPYC).", "Together these used 19 vCPU-minutes."]}}